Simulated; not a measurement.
{"formula": "ZnS", "space_group": "R3m", "property": "band gap", "method": {"name": "HSE06, without phonons or spin–orbit coupling, but for the values that name the coupling", "program": "dft", "known_error": "In our tests on 150 semiconductors to which it gave 1 to 4 eV, HSE06 missed the measured gap by 0.3 eV on average, and was up to about 1 eV too narrow in ionic ones."}, "structure": {"cell": {"a": 3.81, "c": 168.143}, "sites": [["Zn", "3a", 0, 0, 0], ["Zn", "3a", 0, 0, 0.0371], ["Zn", "3a", 0, 0, 0.0741], ["Zn", "3a", 0, 0, 0.1296], ["Zn", "3a", 0, 0, 0.1667], ["Zn", "3a", 0, 0, 0.2222], ["Zn", "3a", 0, 0, 0.2778], ["Zn", "3a", 0, 0, 0.3148], ["Zn", "3a", 0, 0, 0.3889], ["Zn", "3a", 0, 0, 0.4445], ["Zn", "3a", 0, 0, 0.5186], ["Zn", "3a", 0, 0, 0.5741], ["Zn", "3a", 0, 0, 0.6296], ["Zn", "3a", 0, 0, 0.6852], ["Zn", "3a", 0, 0, 0.7593], ["Zn", "3a", 0, 0, 0.8149], ["Zn", "3a", 0, 0, 0.8704], ["Zn", "3a", 0, 0, 0.9259], ["S", "3a", 0, 0, 0.0232], ["S", "3a", 0, 0, 0.0603], ["S", "3a", 0, 0, 0.1158], ["S", "3a", 0, 0, 0.1528], ["S", "3a", 0, 0, 0.2084], ["S", "3a", 0, 0, 0.2639], ["S", "3a", 0, 0, 0.301], ["S", "3a", 0, 0, 0.375], ["S", "3a", 0, 0, 0.4306], ["S", "3a", 0, 0, 0.5047], ["S", "3a", 0, 0, 0.5602], ["S", "3a", 0, 0, 0.6157], ["S", "3a", 0, 0, 0.6713], ["S", "3a", 0, 0, 0.7454], ["S", "3a", 0, 0, 0.8009], ["S", "3a", 0, 0, 0.8565], ["S", "3a", 0, 0, 0.912], ["S", "3a", 0, 0, 0.9861]], "relaxed_in": "r²SCAN", "starting_structure": "a calculated one from the Materials Project"}, "values": {"band_gap_eV": 3.39, "gap_type": "direct", "valence_top_at": "Γ", "conduction_bottom_at": "Γ", "least_direct_gap_eV": 3.39, "band_gap_with_spin_orbit_eV": 3.37}, "measured": ["Measured on ZnS (phase not stated): band gap 3.54 eV (298 K).", "Measured on ZnS (sphalerite, F-43m): band gap 3.6 eV (at Γ).", "Measured on ZnS (zincblende, F-43m): band gap 3.66 eV (300 K).", "Measured on ZnS (β, F-43m): band gap 3.54 eV (300 K).", "Measured on ZnS (phase not stated): band gap 3.7 eV (298 K).", "Measured on ZnS (β, F-43m): band gap 3.6 eV (0 K)."], "ground_state": {"method": "r²SCAN", "program": "dft", "energy_above_hull_meV_per_atom": 0, "band_gap_eV": 2.72, "magnetic_order": "none"}, "notes_on_the_results": {"notes": ["The gap with spin–orbit coupling is HSE06's, less the 0.02 eV that the coupling takes from the gap in r²SCAN on this structure."]}, "run_times": {"this_property": ["HSE06 single point with band energies (36 atoms, 49 k-points, bands at 1 k-point): 2.4 min on 32 vCPUs (Intel Xeon).", "r²SCAN+SOC single point with band energies (36 atoms, 49 k-points, with a search for the band edges over many further k-points): 3.3 min on 16 vCPUs (Intel Xeon).", "Together these used 2.1 vCPU-hours.", "Of these, the runs added for a study of the band edges with spin–orbit coupling (methods run: r²SCAN+SOC) used 53 vCPU-minutes.", "A calculation may also rest on runs that weren't added for it."]}}